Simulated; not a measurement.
{"formula": "K2Ag2PuTe4", "space_group": "C2/m", "property": "magnetic ground state among collinear orders", "method": {"name": "r²SCAN+rVV10", "program": "dft", "known_error": "On compounds of Ce, Yb and the actinides in our tests, it told rightly whether a magnet has a net moment or is an antiferromagnet in 29 of 41, and gave moments to 30 of 43 that have no magnetic order."}, "notes": ["The moments are spins alone, and a site's is that within a sphere whose radius is about 0.4 of its atom's shortest bond.", "A label such as Te1 counts that element's sites, in the structure's order.", "The values with spin–orbit coupling rest on a further run, with no atom moved and the spins started along c. All the others leave it out. A small change in an actinide's spin doesn't show that the coupling matters little.", "A partly filled 5f shell has several states in r²SCAN, and a calculation can end in one that is up to 0.1 eV per atom above the lowest, with another gap and another ranking of the magnetic orders.", "The moments on plutonium are the spins alone, without the orbital moment, which opposes the spin and is usually as large or larger. The real moments on plutonium, and their order, may be quite different, or they may vanish. With five 5f electrons plutonium's real moment is about 1 μB at most, and with six it is zero, so a larger spin here doesn't mean a larger real moment.", "The fillings of the 5f orbitals in these states weren't compared, so some of the difference between them may not be a coupling of the spins.", "The ground state's band edges weren't searched for again with spin–orbit coupling, so its gap with that may be too wide. The ground state's two gaps alone don't show whether spin–orbit coupling has inverted the bands."], "caution": "Some of these results are doubtful; see the notes after them.", "values": {"magnetic_order": "antiferromagnetic", "kind_of_order_is_decided_in_this_method": true, "net_moment_μB_per_formula_unit": 0.0, "site_moments_μB": {"Pu": [4.68, -4.68], "Te1": [0.08, -0.08]}, "with_spin_orbit": {"sizes_of_spin_moments_μB": {"Pu": 4.45}}, "without_it_on_the_same_k_points": {"sizes_of_spin_moments_μB": {"Pu": 4.68}}, "list_of_orders": [{"order": "spins opposed in none of the Pu–Pu pairs at 4.45 Å, all at 8.29 Å and all at 8.42 Å", "energy_meV_per_magnetic_atom": -25}, {"order": "the ground state's order (spins opposed in all of the Pu–Pu pairs at 4.45 Å, half at 8.29 Å and all at 8.42 Å)", "energy_meV_per_magnetic_atom": -24}, {"order": "spins opposed in half of the Pu–Pu pairs at 4.45 Å, 3/4 at 8.29 Å and half at 8.42 Å", "energy_meV_per_magnetic_atom": -23}, {"order": "spins opposed in all of the Pu–Pu pairs at 4.45 Å, half at 8.29 Å and half at 8.42 Å", "energy_meV_per_magnetic_atom": -22}, {"order": "parallel spins", "energy_meV_per_magnetic_atom": 0}]}, "structure": {"cell": {"a": 16.191, "b": 4.457, "c": 8.362, "beta": 110.42}, "sites": [["K", "4i", 0.1327, 0, 0.5733], ["Ag", "4i", 0.3154, 0, 0.0129], ["Pu", "2a", 0, 0, 0], ["Te", "4i", 0.1987, 0, 0.2057], ["Te", "4i", 0.4881, 0, 0.2475]], "relaxed_in": "r²SCAN+rVV10", "starting_structure": "a calculated one from the Alexandria database"}, "ground_state": {"method": "r²SCAN+rVV10", "program": "dft", "energy_above_hull_meV_per_atom": 0}, "notes_on_the_results": {"notes": ["By their coarse meshes of k-points, the list's energies can be several meV off.", "Spins are opposed in all of the Pu–Pu pairs at 4.46 Å. The spins form alternating (1 1 −1) layers, 3.9 Å apart.", "This is the lowest state found from nine collinear starts. The list's distances and energies, per Pu, are from rougher runs with fewer k-points, on the structure relaxed from parallel spins. With the two compared states relaxed and with the full k-points, this state lies 38 meV per Pu below parallel spins. The order that is lowest in the list has no final run to set against this one, so the pattern of the opposed spins is in doubt. The list leaves out further states, from −22 up.", "In r²SCAN+rVV10, a gap as narrow as this crystal's is often half the real one, or less."]}}